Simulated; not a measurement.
{"material": "amorphous SiO₂/largely crystalline HfO₂ with an oxide layer of 50% C and 50% Ca", "family": "dipole layers between amorphous silica and largely crystalline hafnia", "design": {"dopant": "C", "codopant": "Ca", "share": 50}, "added_cations_1e14_per_cm2": {"C": 3.63, "Ca": 3.63}, "method": "Learned potentials made this structure. NEP89 quenched the two films, and PET-MAD relaxed them, and then, with every mass set to 25 u, melted the middle of the stack at 5000 K, held it at 3200 K for 4.5 ps, cooled it to 1400 K in 9 ps and then to 100 K, and relaxed it. r²SCAN at 500 eV (PAW, Γ point, dipole correction) then relaxed it for up to 12 steps, towards 0.12 eV/Å. Atoms tagged 0 stayed where the potentials put them, and those tagged 2 moved as one body. The undoped stacks' and crystalline oxides' values were calculated beforehand in the DFT code, with the same PAW files. A threshold shift is the vacuum step of a blank, which is the same stack with a layer of HfO₂, less this stack's. In trials with C alone, no chain of bonds joined the silica to the hafnia in 12 of 16 cells. The shift of such a cell is that of two separate faces with the oxide between them, and not of a bonded gate stack. About half of the carbon was free CO₂.", "check_against_measurements": "This method missed its check: for six elements, differences between mean shifts were 0.32 V off, where 0.25 was allowed and predicting no change gives 0.44. That supports a large change's direction, and not its size. The other quantities are unchecked. No measured shift was compared for C. No measured shift was compared for Ca.", "limits": "There is no silicon channel, gate metal or fixed charge, and the layer was put at the interface by hand. The potentials have no explicit long-range electrostatics. PET-MAD's energies favour large dipoles more than r²SCAN's do, so it probably exaggerates differences between layers. The slab's free faces can set its gap. The melt's height is fixed by an assumed volume for each oxide, which the added thickness mostly repeats.", "note": "This is one small glass. Its step scatters from glass to glass by 0.6 to 1.2 V, depending on the layer, so only the mean of many is a prediction. A state's shares are as the DFT code divides it among the atoms, and another division would give other shares.", "zero_of_the_shifts": "The blank only adds HfO₂ to HfO₂, which should shift nothing, yet its vacuum step lies 0.26 ± 0.05 V from that of the stack with no layer, for an unknown cause. So the zero of these shifts is unsure by about that much, and those from the blank were mostly more negative than the measured ones.", "threshold_shift_of_all_cells_V": {"mean": -0.777, "standard_error": 0.092, "cells": 124, "mean_from_the_stack_with_no_layer": -0.517}, "r2SCAN": {"vacuum_step_hafnia_less_silica_eV": -1.438, "slab_gap_eV": 4.525, "highest_filled_state_shares": {"Si": 0.0, "O": 0.95, "Hf": 0.04, "Ca": 0.0, "C": 0.0}, "lowest_empty_state_shares": {"Si": 0.0, "O": 0.39, "Hf": 0.61, "Ca": 0.0, "C": 0.0}, "threshold_shift_V": -0.178, "largest_force_left_eV_per_angstrom": 0.648, "dopants": {"C": {"effective_coordination_number": 2.44, "oxygen_bond_angstrom": 1.216, "share_of_its_oxygens_on_Si": 0.0, "share_of_its_oxygens_on_Hf": 0.4}, "Ca": {"effective_coordination_number": 4.71, "oxygen_bond_angstrom": 2.331, "share_of_its_oxygens_on_Si": 0.15, "share_of_its_oxygens_on_Hf": 0.75}}, "Si_O_Si_bridges": 47, "oxygens_on_one_Si": 2, "O_O_bonds": 0}, "structure_from_the_learned_potentials": {"cell_angstrom": [10.5, 10.5, 29.0], "elements": "Si O Si O O O O O O Si O O O O Si Si O Si O Si O O O O Si O Si Si O O Si O O Si Si Si O O O Si O Si O O O Si Si Si Si O O O O O O O O O O O Si Si O O Si O O Si O O O O Hf O O O O O O O O O O O Hf Hf Hf O Hf O O O O O Hf Hf O O Hf O Hf O O O Hf O O O O Hf Hf O O Hf O O O O Hf Hf O O Hf Hf O O Hf O O Hf O O O Hf Hf O O O Hf O Hf O Hf O O Ca O O O O O Ca C C O O O O Ca Ca O O C C", "tags": "11101010110010101110000110000110000010011010110111100110111000100001110011112122211211121222111221212222121122212221211121121112211112211221222211111111111111111111", "positions_angstrom": [[5.01, 9.647, 11.356], [10.476, 0.79, 9.944], [2.34, 8.604, 11.208], [9.895, 1.526, 5.948], [5.887, 2.949, 12.122], [2.95, 8.216, 5.226], [3.75, 8.8, 11.983], [3.954, 6.67, 8.65], [8.445, 2.908, 12.599], [0.142, 0.313, 11.473], [7.539, 0.433, 5.179], [5.524, 9.154, 5.15], [1.569, 7.184, 11.429], [8.316, 4.594, 7.591], [7.892, 9.41, 11.229], [4.426, 3.384, 8.473], [3.241, 2.574, 12.353], [7.224, 4.533, 8.777], [1.748, 2.585, 10.281], [0.412, 2.685, 6.49], [1.203, 8.597, 7.137], [1.874, 0.763, 8.115], [1.94, 2.366, 6.074], [7.369, 6.008, 9.492], [8.159, 6.273, 10.873], [10.326, 4.081, 5.926], [7.068, 9.426, 5.621], [8.041, 10.284, 8.22], [0.317, 2.795, 8.119], [5.228, 8.838, 9.918], [1.658, 2.787, 11.92], [9.375, 7.399, 7.171], [2.1, 6.208, 6.72], [9.219, 7.242, 5.554], [4.06, 9.236, 5.88], [2.875, 1.327, 6.925], [0.657, 1.526, 12.407], [3.12, 4.274, 8.145], [8.546, 5.795, 5.228], [7.338, 3.58, 11.672], [6.512, 9.708, 12.023], [1.636, 7.568, 5.947], [8.104, 7.825, 11.269], [5.764, 4.244, 8.12], [7.5, 3.494, 10.03], [4.549, 2.287, 11.438], [8.265, 1.59, 6.056], [4.083, 8.292, 8.892], [0.551, 6.693, 10.255], [4.482, 3.04, 10.026], [7.735, 10.056, 9.763], [0.289, 7.352, 5.021], [3.415, 0.221, 5.881], [9.767, 5.902, 10.887], [2.687, 8.746, 9.617], [9.588, 9.929, 7.884], [7.552, 5.232, 11.994], [4.624, 0.7, 11.133], [9.143, 10.263, 11.916], [7.849, 1.303, 7.635], [10.303, 8.498, 7.934], [2.657, 5.803, 8.194], [1.393, 5.83, 9.208], [7.112, 9.356, 7.253], [8.732, 4.411, 6.047], [4.313, 8.902, 7.431], [8.168, 8.371, 5.019], [1.003, 1.739, 9.119], [1.252, 9.686, 11.664], [10.434, 7.998, 9.478], [4.19, 2.051, 7.571], [7.878, 3.098, 5.554], [5.956, 7.276, 19.723], [4.594, 10.159, 13.982], [0.699, 5.878, 20.218], [2.334, 3.413, 18.621], [0.731, 4.235, 23.98], [1.683, 1.181, 15.502], [4.232, 4.235, 23.98], [0.732, 9.484, 23.98], [9.484, 1.826, 21.971], [4.314, 0.648, 20.216], [0.796, 5.553, 16.426], [7.732, 9.483, 23.98], [0.856, 4.845, 18.317], [2.647, 1.806, 19.834], [4.145, 4.637, 18.892], [4.234, 9.483, 23.98], [2.458, 7.327, 19.859], [5.983, 9.801, 22.16], [5.981, 1.828, 21.971], [9.484, 9.8, 22.16], [6.268, 8.595, 18.142], [9.596, 6.142, 18.147], [9.295, 2.005, 19.849], [2.482, 8.333, 23.551], [4.229, 7.043, 23.918], [1.485, 8.356, 17.593], [9.483, 3.084, 23.553], [6.435, 0.828, 18.077], [4.233, 5.668, 22.45], [7.735, 4.234, 23.981], [7.735, 7.042, 23.921], [4.234, 1.794, 23.927], [9.386, 7.227, 19.892], [2.482, 4.552, 22.162], [7.591, 3.101, 19.81], [0.756, 8.558, 20.131], [9.484, 4.548, 22.158], [5.983, 3.083, 23.554], [9.484, 8.332, 23.551], [7.653, 0.614, 20.338], [0.733, 7.042, 23.924], [4.234, 0.421, 22.455], [2.477, 7.079, 21.966], [4.193, 5.957, 20.424], [0.734, 1.793, 23.926], [10.03, 3.427, 18.722], [6.114, 2.131, 16.554], [10.489, 7.357, 16.704], [2.484, 1.831, 21.972], [5.768, 5.781, 18.389], [7.758, 9.789, 18.718], [2.483, 3.085, 23.555], [0.73, 0.952, 20.305], [9.401, 8.599, 18.172], [0.648, 9.923, 18.671], [5.984, 4.551, 22.162], [5.984, 7.076, 21.968], [5.922, 2.01, 19.842], [7.794, 5.971, 20.266], [4.276, 3.197, 20.32], [9.342, 7.153, 14.838], [7.734, 0.418, 22.453], [0.732, 5.67, 22.45], [2.345, 0.45, 18.363], [5.278, 3.123, 18.051], [7.733, 1.792, 23.922], [0.734, 0.421, 22.454], [9.449, 0.602, 18.39], [7.735, 5.668, 22.451], [9.486, 7.076, 21.968], [5.983, 8.333, 23.55], [2.484, 9.804, 22.163], [4.935, 5.575, 14.043], [8.238, 0.956, 13.794], [4.7, 3.61, 15.247], [2.654, 5.964, 18.388], [6.221, 1.065, 14.698], [4.529, 0.624, 16.014], [7.752, 8.465, 20.205], [4.316, 9.833, 17.96], [4.819, 4.594, 14.63], [9.192, 8.479, 14.76], [4.109, 8.342, 19.634], [10.067, 9.12, 15.492], [1.054, 4.098, 12.536], [7.629, 3.208, 16.319], [7.801, 4.624, 18.193], [9.738, 4.711, 13.454], [8.304, 9.055, 14.124], [10.124, 2.111, 14.979], [0.666, 1.636, 15.231], [5.052, 0.374, 14.837]]}, "structure_after_r2SCAN": {"cell_angstrom": [10.5, 10.5, 29.0], "elements": "Si O Si O O O O O O Si O O O O Si Si O Si O Si O O O O Si O Si Si O O Si O O Si Si Si O O O Si O Si O O O Si Si Si Si O O O O O O O O O O O Si Si O O Si O O Si O O O O Hf O O O O O O O O O O O Hf Hf Hf O Hf O O O O O Hf Hf O O Hf O Hf O O O Hf O O O O Hf Hf O O Hf O O O O Hf Hf O O Hf Hf O O Hf O O Hf O O O Hf Hf O O O Hf O Hf O Hf O O Ca O O O O O Ca C C O O O O Ca Ca O O C C", "tags": "11101010110010101110000110000110000010011010110111100110111000100001110011112122211211121222111221212222121122212221211121121112211112211221222211111111111111111111", "positions_angstrom": [[4.934, 9.6, 11.454], [10.464, 0.801, 9.959], [2.269, 8.516, 11.132], [9.895, 1.526, 5.948], [5.977, 2.865, 12.067], [2.95, 8.216, 5.226], [3.695, 8.545, 11.846], [3.954, 6.67, 8.65], [8.526, 3.111, 12.611], [0.116, 0.286, 11.483], [7.539, 0.433, 5.179], [5.524, 9.154, 5.15], [1.462, 7.126, 11.405], [8.316, 4.594, 7.591], [7.869, 9.427, 11.25], [4.426, 3.384, 8.473], [3.332, 2.405, 12.33], [7.219, 4.572, 8.767], [1.768, 2.56, 10.281], [0.412, 2.685, 6.49], [1.203, 8.597, 7.137], [1.874, 0.763, 8.115], [1.94, 2.366, 6.074], [7.34, 6.064, 9.45], [8.108, 6.306, 10.852], [10.326, 4.081, 5.926], [7.068, 9.426, 5.621], [8.041, 10.284, 8.22], [0.317, 2.795, 8.119], [5.195, 8.826, 9.944], [1.752, 2.694, 11.92], [9.375, 7.399, 7.171], [2.1, 6.208, 6.72], [9.219, 7.242, 5.554], [4.06, 9.236, 5.88], [2.875, 1.327, 6.925], [0.692, 1.487, 12.414], [3.12, 4.274, 8.145], [8.546, 5.795, 5.228], [7.365, 3.656, 11.651], [6.481, 9.607, 12.041], [1.636, 7.568, 5.947], [8.164, 7.843, 11.292], [5.764, 4.244, 8.12], [7.544, 3.55, 10.018], [4.632, 2.205, 11.365], [8.265, 1.59, 6.056], [4.077, 8.297, 8.903], [0.482, 6.637, 10.211], [4.487, 3.094, 10.036], [7.74, 10.041, 9.765], [0.289, 7.352, 5.021], [3.415, 0.221, 5.881], [9.703, 5.835, 10.844], [2.618, 8.708, 9.549], [9.588, 9.929, 7.884], [7.41, 5.307, 11.948], [4.688, 0.651, 10.927], [9.114, 10.282, 11.954], [7.849, 1.303, 7.635], [10.303, 8.498, 7.934], [2.657, 5.803, 8.194], [1.364, 5.8, 9.177], [7.112, 9.356, 7.253], [8.732, 4.411, 6.047], [4.313, 8.902, 7.431], [8.168, 8.371, 5.019], [1.001, 1.73, 9.122], [1.23, 9.644, 11.62], [10.399, 7.97, 9.464], [4.19, 2.051, 7.571], [7.878, 3.098, 5.554], [5.496, 6.866, 19.306], [4.347, 10.144, 13.332], [0.273, 5.46, 19.76], [1.885, 2.975, 18.151], [0.274, 3.828, 23.548], [2.032, 1.58, 15.206], [3.775, 3.829, 23.548], [0.274, 9.078, 23.549], [9.026, 1.419, 21.539], [3.854, 0.237, 19.768], [0.279, 5.167, 15.859], [7.275, 9.076, 23.548], [0.416, 4.411, 17.87], [2.201, 1.396, 19.4], [3.703, 4.237, 18.449], [3.776, 9.077, 23.548], [1.965, 6.941, 19.378], [5.526, 9.394, 21.729], [5.523, 1.421, 21.539], [9.026, 9.394, 21.728], [5.82, 8.18, 17.728], [9.209, 5.737, 17.717], [8.837, 1.582, 19.441], [2.024, 7.927, 23.119], [3.772, 6.637, 23.486], [1.202, 7.827, 17.468], [9.026, 2.677, 23.121], [5.947, 0.4, 17.692], [3.776, 5.262, 22.018], [7.277, 3.828, 23.549], [7.278, 6.635, 23.489], [3.776, 1.387, 23.496], [8.948, 6.831, 19.484], [2.025, 4.146, 21.73], [7.144, 2.69, 19.404], [0.256, 8.203, 19.749], [9.026, 4.141, 21.726], [5.526, 2.677, 23.122], [9.026, 7.926, 23.12], [7.193, 0.202, 19.911], [0.275, 6.635, 23.493], [3.777, 0.015, 22.023], [2.019, 6.673, 21.535], [3.74, 5.541, 19.976], [0.276, 1.386, 23.494], [9.598, 3.034, 18.363], [5.735, 1.718, 16.186], [10.197, 7.017, 16.406], [2.027, 1.424, 21.541], [5.33, 5.387, 17.955], [7.308, 9.368, 18.298], [2.025, 2.679, 23.123], [0.281, 0.541, 19.846], [8.981, 8.185, 17.758], [0.193, 9.566, 18.23], [5.526, 4.144, 21.731], [5.526, 6.67, 21.537], [5.473, 1.602, 19.436], [7.356, 5.56, 19.826], [3.81, 2.78, 19.857], [9.107, 7.541, 14.723], [7.276, 0.012, 22.021], [0.275, 5.264, 22.019], [1.899, 0.058, 17.891], [4.944, 2.777, 17.631], [7.275, 1.385, 23.491], [0.277, 0.014, 22.022], [8.966, 0.205, 17.973], [7.278, 5.261, 22.019], [9.028, 6.67, 21.537], [5.525, 7.927, 23.119], [2.026, 9.398, 21.732], [4.378, 5.191, 13.537], [8.171, 1.384, 14.006], [4.451, 3.354, 14.949], [2.198, 5.504, 17.915], [5.94, 0.939, 14.2], [4.397, 0.107, 15.492], [7.31, 8.061, 19.785], [3.879, 9.4, 17.535], [4.417, 4.263, 14.211], [9.248, 8.858, 14.94], [3.655, 7.921, 19.206], [10.304, 9.142, 15.658], [1.265, 4.024, 12.605], [7.423, 2.529, 15.921], [7.373, 4.222, 17.828], [9.991, 4.72, 13.474], [8.411, 9.668, 14.549], [10.319, 2.231, 15.044], [0.933, 1.889, 15.114], [4.882, 0.172, 14.294]]}, "run_times": ["melt and quench of 2 cells with the learned potential PET-MAD, 64 runs (164 atoms): 2,156 to 4,932 s each on 4 vCPUs (AMD EPYC, Intel Xeon).", "r²SCAN relaxation, 125 runs (164 atoms): 141 to 1,114 s each on 16 vCPUs (AMD EPYC, Intel Xeon).", "HSE06 single point, 4 runs (164 atoms): 451 to 696 s each on 16 vCPUs (AMD EPYC)."]}